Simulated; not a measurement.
{"series": "Hf at the interfaces of Cu (fcc)", "what_changes": "the other material or the faces that meet", "about": "These values are gathered from the members' own records, and the series may have further members that aren't given here. A pair of members is compared in the methods that have both. The methods disagree on it if two put it in opposite orders, each by more than any stated margin, and it's otherwise too close to tell if one is within that margin. Signs are counted likewise. A percentage is null where the mean size is within the margin. Agreement between methods doesn't show that they're right.", "quantities": [{"quantity": "segregation energy, in eV: the guest's lowest form at the interface less its lowest in the bulk, so negative where it's bound", "methods_and_checks": [{"for": ["coincidence interface of Cu(111) with two sheets of graphene"], "about": "r²SCAN+rVV10 relaxations, from a learned potential's search, with the other methods as single points on those structures, scaled to their own lattices. They're at 0 K, with one guest in a small periodic cell. In our tests on 6 cases at interfaces, twice the area moved the lowest segregation energy by 0.04 eV on average (8% of the mean size, and at most 0.11 eV), and the change in the work of separation by 0.07 eV on average (8% of the mean size, and at most 0.18 eV). Harder searches on other potentials found a form over 0.05 eV lower, in the bulk or at the interface, in none of 20 random cases, and on the faces in 4 of 20. None of those tests had a compound wire or SiO2. Too few measurements could be compared to pass or fail our segregation energies at interfaces. Against the only one, a loosely measured enthalpy at Al's interface with Al₂O₃, r²SCAN bound the guest too weakly, by 57% of the measured size."}, {"for": ["coincidence interface of Cu(111) with Al-terminated α-Al2O3(0001)", "coincidence interface of Cu(111) with N-terminated TiN(111)", "coincidence interface of Cu(111) with N-terminated WC-type TaN(0001)", "coincidence interface of Cu(111) with Ru(0001)", "coincidence interface of Cu(111) with Si-terminated 3C-SiC(111)", "coincidence interface of Cu(111) with bcc Ta(110)", "coincidence interface of Cu(111) with Ti-terminated TiN(111)", "coincidence interface of Cu(111) with Ta-terminated WC-type TaN(0001)", "coincidence interface of Cu(111) with Ta-terminated trigonal Ta2N(0001)", "coincidence interface of Cu(111) with O-terminated α-quartz SiO2(0001)"], "about": "r²SCAN relaxations, from a learned potential's search, with the other methods as single points on those structures, scaled to their own lattices. They're at 0 K, with one guest in a small periodic cell. In our tests on 6 cases at interfaces, twice the area moved the lowest segregation energy by 0.04 eV on average (8% of the mean size, and at most 0.11 eV), and the change in the work of separation by 0.07 eV on average (8% of the mean size, and at most 0.18 eV). Harder searches on other potentials found a form over 0.05 eV lower, in the bulk or at the interface, in none of 20 random cases, and on the faces in 4 of 20. None of those tests had a compound wire or SiO2. Too few measurements could be compared to pass or fail our segregation energies at interfaces. Against the only one, a loosely measured enthalpy at Al's interface with Al₂O₃, r²SCAN bound the guest too weakly, by 57% of the measured size."}], "members": [{"member": "coincidence interface of Cu(111) with two sheets of graphene", "r²SCAN+rVV10": -0.67, "rev-vdW-DF2": -0.46, "RPBE+D4": -0.8}, {"member": "coincidence interface of Cu(111) with Al-terminated α-Al2O3(0001)"}, {"member": "coincidence interface of Cu(111) with N-terminated TiN(111)", "note": "A form that counts at the interface moves three or more of the host's atoms by over 0.6 Å in this narrow cell, so its energy may depend on the coverage. In its lowest form at the interface the two sides have sheared by 0.5 Å, which one atom couldn't do to a wide interface, so its energy depends on the cell's coverage.", "r²SCAN": -2.66, "PBEsol": -2.75, "RPBE": -2.77}, {"member": "coincidence interface of Cu(111) with N-terminated WC-type TaN(0001)", "note": "A form that counts at the interface moves three or more of the host's atoms by over 0.6 Å in this narrow cell, so its energy may depend on the coverage. In its lowest form at the interface the two sides have sheared by 0.5 Å, which one atom couldn't do to a wide interface, so its energy depends on the cell's coverage.", "r²SCAN": -3.06, "PBEsol": -2.96, "RPBE": -3.05}, {"member": "coincidence interface of Cu(111) with Ru(0001)", "r²SCAN": -0.99, "PBEsol": -0.91, "RPBE": -0.91}, {"member": "coincidence interface of Cu(111) with Si-terminated 3C-SiC(111)", "r²SCAN": -0.94, "PBEsol": -0.88, "RPBE": -0.9}, {"member": "coincidence interface of Cu(111) with bcc Ta(110)", "r²SCAN": -0.38, "PBEsol": -0.38, "RPBE": -0.42}, {"member": "coincidence interface of Cu(111) with Ti-terminated TiN(111)", "r²SCAN": -0.05, "PBEsol": -0.01, "RPBE": -0.13}, {"member": "coincidence interface of Cu(111) with Ta-terminated WC-type TaN(0001)", "r²SCAN": -0.16, "PBEsol": -0.09, "RPBE": -0.27}, {"member": "coincidence interface of Cu(111) with Ta-terminated trigonal Ta2N(0001)", "r²SCAN": -0.3, "PBEsol": -0.29, "RPBE": -0.37}, {"member": "coincidence interface of Cu(111) with O-terminated α-quartz SiO2(0001)", "note": "A form that counts at the interface moves three or more of the host's atoms by over 0.6 Å in this narrow cell, so its energy may depend on the coverage. ", "r²SCAN": -4.29, "PBEsol": -4.09, "RPBE": -3.88}]}, {"quantity": "change in the ideal work of separation, in eV for each guest, when the interface is parted into two free faces, with the guest on the face of the wire", "methods_and_checks": [{"for": ["coincidence interface of Cu(111) with two sheets of graphene"], "about": "r²SCAN+rVV10 relaxations, from a learned potential's search, with the other methods as single points on those structures, scaled to their own lattices. They're at 0 K, with one guest in a small periodic cell. In our tests on 6 cases at interfaces, twice the area moved the lowest segregation energy by 0.04 eV on average (8% of the mean size, and at most 0.11 eV), and the change in the work of separation by 0.07 eV on average (8% of the mean size, and at most 0.18 eV). Harder searches on other potentials found a form over 0.05 eV lower, in the bulk or at the interface, in none of 20 random cases, and on the faces in 4 of 20. None of those tests had a compound wire or SiO2. This sort missed its lab check, of the sign of a guest's effect on adhesion. With the guest in the lowest form that counted on either face, r²SCAN (in some cases r²SCAN+rVV10) had the right sign in 12 of 13 cases where it lowers a measured adhesion, and in 6 of 11 where it raises one (3 of 11 before we found values on oxides' faces unsound, and stopped counting them). With the guest kept on the wire's face those were 9 of 13 and 9 of 11. Most of the measurements are loose, and a bare face can be far more reactive than a real one."}, {"for": ["coincidence interface of Cu(111) with Al-terminated α-Al2O3(0001)", "coincidence interface of Cu(111) with N-terminated TiN(111)", "coincidence interface of Cu(111) with N-terminated WC-type TaN(0001)", "coincidence interface of Cu(111) with Ru(0001)", "coincidence interface of Cu(111) with Si-terminated 3C-SiC(111)", "coincidence interface of Cu(111) with bcc Ta(110)", "coincidence interface of Cu(111) with Ti-terminated TiN(111)", "coincidence interface of Cu(111) with Ta-terminated WC-type TaN(0001)", "coincidence interface of Cu(111) with Ta-terminated trigonal Ta2N(0001)", "coincidence interface of Cu(111) with O-terminated α-quartz SiO2(0001)"], "about": "r²SCAN relaxations, from a learned potential's search, with the other methods as single points on those structures, scaled to their own lattices. They're at 0 K, with one guest in a small periodic cell. In our tests on 6 cases at interfaces, twice the area moved the lowest segregation energy by 0.04 eV on average (8% of the mean size, and at most 0.11 eV), and the change in the work of separation by 0.07 eV on average (8% of the mean size, and at most 0.18 eV). Harder searches on other potentials found a form over 0.05 eV lower, in the bulk or at the interface, in none of 20 random cases, and on the faces in 4 of 20. None of those tests had a compound wire or SiO2. This sort missed its lab check, of the sign of a guest's effect on adhesion. With the guest in the lowest form that counted on either face, r²SCAN (in some cases r²SCAN+rVV10) had the right sign in 12 of 13 cases where it lowers a measured adhesion, and in 6 of 11 where it raises one (3 of 11 before we found values on oxides' faces unsound, and stopped counting them). With the guest kept on the wire's face those were 9 of 13 and 9 of 11. Most of the measurements are loose, and a bare face can be far more reactive than a real one."}]}, {"quantity": "change in the ideal work of separation, in eV for each guest, when the interface is parted into two free faces, with the guest on the face of the other material", "methods_and_checks": [{"for": ["coincidence interface of Cu(111) with two sheets of graphene"], "about": "r²SCAN+rVV10 relaxations, from a learned potential's search, with the other methods as single points on those structures, scaled to their own lattices. They're at 0 K, with one guest in a small periodic cell. In our tests on 6 cases at interfaces, twice the area moved the lowest segregation energy by 0.04 eV on average (8% of the mean size, and at most 0.11 eV), and the change in the work of separation by 0.07 eV on average (8% of the mean size, and at most 0.18 eV). Harder searches on other potentials found a form over 0.05 eV lower, in the bulk or at the interface, in none of 20 random cases, and on the faces in 4 of 20. None of those tests had a compound wire or SiO2. This sort missed its lab check, of the sign of a guest's effect on adhesion. With the guest in the lowest form that counted on either face, r²SCAN (in some cases r²SCAN+rVV10) had the right sign in 12 of 13 cases where it lowers a measured adhesion, and in 6 of 11 where it raises one (3 of 11 before we found values on oxides' faces unsound, and stopped counting them). With the guest kept on the wire's face those were 9 of 13 and 9 of 11. Most of the measurements are loose, and a bare face can be far more reactive than a real one."}, {"for": ["coincidence interface of Cu(111) with N-terminated TiN(111)", "coincidence interface of Cu(111) with N-terminated WC-type TaN(0001)", "coincidence interface of Cu(111) with Ru(0001)", "coincidence interface of Cu(111) with Si-terminated 3C-SiC(111)", "coincidence interface of Cu(111) with bcc Ta(110)", "coincidence interface of Cu(111) with Ti-terminated TiN(111)", "coincidence interface of Cu(111) with Ta-terminated WC-type TaN(0001)", "coincidence interface of Cu(111) with Ta-terminated trigonal Ta2N(0001)"], "about": "r²SCAN relaxations, from a learned potential's search, with the other methods as single points on those structures, scaled to their own lattices. They're at 0 K, with one guest in a small periodic cell. In our tests on 6 cases at interfaces, twice the area moved the lowest segregation energy by 0.04 eV on average (8% of the mean size, and at most 0.11 eV), and the change in the work of separation by 0.07 eV on average (8% of the mean size, and at most 0.18 eV). Harder searches on other potentials found a form over 0.05 eV lower, in the bulk or at the interface, in none of 20 random cases, and on the faces in 4 of 20. None of those tests had a compound wire or SiO2. This sort missed its lab check, of the sign of a guest's effect on adhesion. With the guest in the lowest form that counted on either face, r²SCAN (in some cases r²SCAN+rVV10) had the right sign in 12 of 13 cases where it lowers a measured adhesion, and in 6 of 11 where it raises one (3 of 11 before we found values on oxides' faces unsound, and stopped counting them). With the guest kept on the wire's face those were 9 of 13 and 9 of 11. Most of the measurements are loose, and a bare face can be far more reactive than a real one."}], "members": [{"member": "coincidence interface of Cu(111) with two sheets of graphene", "r²SCAN+rVV10": 5.57, "rev-vdW-DF2": 5.15, "RPBE+D4": 4.88}, {"member": "coincidence interface of Cu(111) with N-terminated TiN(111)", "note": "A form that counts at the interface moves three or more of the host's atoms by over 0.6 Å in this narrow cell, so its energy may depend on the coverage. In its lowest form at the interface the two sides have sheared by 0.5 Å, which one atom couldn't do to a wide interface, so its energy depends on the cell's coverage. ", "r²SCAN": -1.5, "RPBE": -0.64}, {"member": "coincidence interface of Cu(111) with N-terminated WC-type TaN(0001)", "note": "A form that counts at the interface moves three or more of the host's atoms by over 0.6 Å in this narrow cell, so its energy may depend on the coverage. In its lowest form at the interface the two sides have sheared by 0.5 Å, which one atom couldn't do to a wide interface, so its energy depends on the cell's coverage. So its faces are metastable, and the value of a guest that disturbs them is unsure by up to about 1.1 eV.", "r²SCAN": -1.03, "PBEsol": -0.88, "RPBE": -0.12}, {"member": "coincidence interface of Cu(111) with Ru(0001)", "note": "The clean Cu parts more easily within itself, so this isn't where the joint would break, and its own atoms may also gain by staying on the other face.", "r²SCAN": 0.27, "PBEsol": 0.3, "RPBE": 0.34}, {"member": "coincidence interface of Cu(111) with Si-terminated 3C-SiC(111)", "note": "In r²SCAN, PBEsol and RPBE, on the faces, the cell without the guest is magnetic, and the guest can change its moments. The clean Cu parts more easily within itself, so this isn't where the joint would break, and its own atoms may also gain by staying on the other face. ", "r²SCAN": 0.93, "PBEsol": 0.68, "RPBE": 0.87}, {"member": "coincidence interface of Cu(111) with bcc Ta(110)", "note": "The clean Cu parts more easily within itself, so this isn't where the joint would break, and its own atoms may also gain by staying on the other face.", "r²SCAN": 0.99, "PBEsol": 1.1}, {"member": "coincidence interface of Cu(111) with Ti-terminated TiN(111)", "note": "In r²SCAN, PBEsol and RPBE, on the faces, the cell without the guest is magnetic, and the guest can change its moments. The clean Cu parts more easily within itself, so this isn't where the joint would break, and its own atoms may also gain by staying on the other face.", "r²SCAN": 1.01, "PBEsol": 1.2, "RPBE": 1.21}, {"member": "coincidence interface of Cu(111) with Ta-terminated WC-type TaN(0001)", "note": "In r²SCAN, on the faces, the cell without the guest is magnetic, which may be an artefact. The clean Cu parts more easily within itself, so this isn't where the joint would break, and its own atoms may also gain by staying on the other face.", "r²SCAN": 0.23, "PBEsol": 0.67}, {"member": "coincidence interface of Cu(111) with Ta-terminated trigonal Ta2N(0001)", "note": "The clean Cu parts more easily within itself, so this isn't where the joint would break, and its own atoms may also gain by staying on the other face.", "r²SCAN": 0.43, "PBEsol": 0.73}]}]}